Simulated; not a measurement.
{"formula": "Sr3V1.5P0.5O8", "space_group": "R-3m", "property": "random alloy", "of": {"alloy": "Sr3(V1-xPx)2O8", "x": 0.25}, "method": {"name": "r²SCAN on a special quasirandom cell of 130 atoms, at 0 K and without the entropy of mixing; the gap is HSE06's without spin–orbit coupling, self-consistent on one k-point, plus what a dense mesh adds in the end members, and with degenerate band edges averaged", "program": "The DFT code, and icet 4.0 for the arrangement", "known_error": "In our tests on 35 oxides of early transition metals to which it gave over 4 eV, HSE06's gap was always wider than the measured one, mostly an edge of absorption, by 1.0 eV on average; in 15 alloys, mostly of tetrahedral semiconductors, its bowing was 0.2 eV off on average."}, "notes": ["A point with no name holds a band edge of an end member, and in the alloy may lie on a valley's slope.", "In our tests two codes' mixing energies differed by up to 1.3 meV per atom, which here would be 0.05 eV in the interaction parameter.", "The distances are means over each shared site's 4 nearest atoms.", "Our list of phases has no other structure of this formula, so none was compared.", "Coordinates of k are in the reciprocal axes of the conventional cell."], "structure": {"cell": {"a": 5.557, "c": 20.04}, "sites": [["Sr", "3a", 0, 0, 0], ["Sr", "6c", 0, 0, 0.2033], [{"V": 0.75, "P": 0.25}, "6c", 0, 0, 0.4062], ["O", "6c", 0, 0, 0.324], ["O", "18h", 0.1633, 0.8367, 0.5657]], "relaxed_in": "r²SCAN", "starting_structure": "one between the relaxed Sr3V2O8 and Sr3(PO4)2, both begun in the structure of Sr3V2O8, which is a measured one from the Crystallography Open Database"}, "values": {"band_gap_eV": 5.32, "band_gap_with_spin_orbit_eV": 5.32, "gap_type": "indirect", "valence_top_at": "zone-boundary point k = (0, 0, 1.5)", "conduction_bottom_at": "zone-boundary point k = (0.5, 0, 0.5)", "least_direct_gap_eV": 5.55, "gaps_to_the_conduction_edge_at_other_points_eV": {"near k = (0.38, 0, 1.13)": 5.44, "Γ": 5.57}, "bowing_at_this_x_eV": 4.6, "end_members_gaps_in_this_structure_eV": {"Sr3V2O8": 5.29, "Sr3(PO4)2": 7.44}, "mixing_energy_meV_per_atom": 1.9, "interaction_parameter_eV_per_shared_site": 0.066, "formation_energy_eV_per_atom": -3.133, "density_g_per_cm3": 4.49, "volume_Å3_per_atom": 13.74, "volume_above_vegards_law_percent": 0.1, "mean_nearest_neighbour_distances_Å": {"V–O": 1.71, "P–O": 1.55}}, "ground_state": {"method": "r²SCAN", "program": "dft", "energy_above_hull_meV_per_atom": 2}, "notes_on_the_results": {"notes": ["The bowing is of the gap from zone-boundary point k = (0, 0, 1.5) to zone-boundary point k = (0.5, 0, 0.5), which is 5.30 eV in Sr3V2O8 and 8.85 in Sr3(PO4)2.", "The structure is the supercell's average, in Sr3V2O8's symmetry, and the atoms lie up to 0.23 Å from its sites. A learned potential took the relaxation's first steps, and DFT finished it.", "The formation energy is relative to fcc Sr (ferromagnetic in r²SCAN, unlike the real metal; the moments lower it by about 8 meV per atom), black P (measured enthalpies start from red P or else from white P, which lies higher), bcc V and O₂ molecules."]}, "run_times": {"this_property": ["r²SCAN single point, 6 runs (13 atoms): from 5 s (245 k-points) to 14 s (80 k-points) on 4 vCPUs, summing to 50 s.", "r²SCAN relaxation, 2 runs (13 atoms): 7 s (108 k-points, 5 steps) and 12 s (4×4×4 k-mesh, 7 steps) on 4 vCPUs (AMD EPYC).", "r²SCAN relaxation (130 atoms, 2×2×2 k-mesh, 4 steps): 98 s on 16 vCPUs (AMD EPYC).", "r²SCAN single point with band energies, 9 runs (13 atoms): from 5 s (4×4×4 k-mesh, bands at 11 k-points) to 9 s (108 k-points, bands at 15 k-points) on 4 vCPUs, summing to 56 s.", "r²SCAN single point with band energies (130 atoms, 1 k-point, bands at 8 k-points): 55 s on 16 vCPUs (AMD EPYC).", "The learned potential PET-MAD, first guess at the structure, which DFT may not use (13 atoms): 11 s on 4 vCPUs (AMD EPYC).", "The learned potential PET-MAD, relaxations of the shaken end members, with the choice of their supercell (130 atoms): 2.1 min on 4 vCPUs (AMD EPYC).", "HSE06 single point with band energies, 4 runs (13 atoms, bands at 4 k-points): from 10 s (36 k-points) to 27 s (10 k-points) on 16 vCPUs (AMD EPYC), summing to 70 s.", "icet and the learned potential PET-MAD, search for a special quasirandom structure, and its relaxation to start DFT from (130 atoms): 91 s on 4 vCPUs (AMD EPYC).", "r²SCAN+SOC single point with band energies, 2 runs (13 atoms, 10 k-points, bands at 4 k-points): 10 s each on 4 vCPUs (Intel Xeon).", "HSE06 single point with unfolded bands (130 atoms, 1 k-point, bands at 4 k-points): 53 min on 16 vCPUs (Intel Xeon).", "Together these used 16 vCPU-hours.", "Its runs, timed or not, include those on its pure end members."]}}